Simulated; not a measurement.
{"what": "The passage of one Cu atom through monolayer 1H-TaS₂ with one Ta vacancy.", "series": ["Metals through monolayer 1H-TaS₂ with one Ta vacancy (the metal changes)", "Cu through openings in monolayer 1H-TaS₂ (the opening changes)", "Cu through sheets with one metal vacancy (the sheet changes)"], "method": "Plane-wave PAW DFT in our DFT code, with a smooth cutoff about 450 eV, Gaussian smearing of 0.1 eV, a dipole correction and a search for lower electronic states at each minimum and top. Structures, and every value that names no other method, are from rev-vdW-DF2 on a shifted 2×2 k-mesh, at its own lattice constant. The values of r²SCAN+rVV10, RPBE are single points at those structures, and not their own minima or saddles. RPBE has no dispersion. In our tests r²SCAN+rVV10 made cells of this sheet magnetic with no guest, which is probably false and makes that method's values noisy. Each value under energies includes the change that rev-vdW-DF2 gave on a shifted 4×4 k-mesh. The periodic cell is neutral, with one guest, and the sheet free-standing, with no substrate, metal film or field. Energies are static, with no zero-point or thermal terms, and with collinear spin and no spin–orbit coupling.", "search": "The learned potential PET-MAD-S 1.6 proposed the structures: it dropped the atom on up to ten spots of each face (or of one, where they're alike) and put it at 16 random places in the sheet, all within 2.5 Å of the defect's middle, and relaxed 12 ways through, of which 2 had their minima relaxed in DFT. The minima and tops given here were then relaxed in rev-vdW-DF2, with every atom free and the cell fixed, the tops by a climbing elastic band. The atom was also dropped into the widest channel, and straight over the potential's best landing, in rev-vdW-DF2 itself. The path is the lowest over all those hops, which may be joined through copies by symmetry. Hops that looked far lower than the highest weren't climbed. No path was tried on which the atom stays behind in place of one of the sheet's, so a lower route may exist. The landings and the path were chosen on the coarser k-mesh. In choosing the deepest minimum, one more within 0.15 eV of the lowest was also compared on the finer one.", "lab_check": "The barriers are unchecked, as we found no measured one for a metal's passage through a known opening. Against related measurements, mostly on supported sheets or bulk crystals, r²SCAN+rVV10 missed two of our marks. Taking a top under the free atom's energy plus 0.3 eV as passable, it gave 4 of 5 reported outcomes (3 of them inferred with DFT's help), but not the only one that was blocked, Au at bilayer silica. For K on graphene it gave a binding 46% (0.46 eV) stronger, and a height just over 7% lower, than those on graphite, against marks of 25% and 7%. It met our marks on 6 bond lengths in graphene's holes (1.2% off on average; 4 are EXAFS fits of N-doped carbon powders) and on adatoms' sites and magnetism (5 of 6 right, but not Co's site).", "known_errors": "The search can miss a lower path or minimum. A second one, with other random starts and twice the effort, moved 5 of 58 random cases' barriers by over 0.1 eV: one down by 0.4 eV (53%), and four up by 8 to 14%. Another learned potential led DFT to a barrier over 0.1 eV lower in 2 of 27 (by 4 to 5%), and to such a deeper minimum in 1 of 28 (by 7% of its binding). Cells about twice as large moved 10 barriers by 0.05 eV on average (1.5% of their mean, but 45% of the smallest), and their binding energies by up to 7%, though the cases that depend most on the k-mesh weren't among them. In 4 cases VASP, on the same structures, differed by up to 0.02 eV in the barrier (at most 8%) and up to 0.13 eV in the binding energy (29% of that one).", "definitions": "A minimum counts if the guest has pulled none of the sheet's atoms from its place and lies within 3.3 Å of the defect's axis, or else only where no other was found. A landing is the lowest such one that an atom dropped from that side relaxed into, which can lie within the sheet, or at which the proposed paths stopped at over 2.1 Å from the middle on that side, if the way from there has the same top. A barrier is the path's top over that landing, so it leaves out the energy to get away again afterwards. The binding energy is the free atom's and the empty sheet's, less that of the deepest minimum that counts, which needn't lie on the path. A height is over the sheet's middle plane, as that lies about the atom. The solid metal is fcc Cu.", "empty_sheet": {"cell": "S32Ta15", "unstrained_lattice_constant_A": 3.325, "faces_are_alike": true, "widest_straight_channel_radius_to_the_nuclei_A": 1.86, "cell_moment_muB": {"rev-vdW-DF2": 0.0, "r²SCAN+rVV10": 0.96, "RPBE": 0.0}, "work_function_of_the_upper_face_eV": 5.86, "about": "This is the lowest form that was found from starts near the plain cut. One whose atoms have hopped to other sites could be lower.", "largest_move_as_the_opening_relaxed_A": 0.86}, "free_atom_moment_muB": {"rev-vdW-DF2": 1.0, "r²SCAN+rVV10": 1.0, "RPBE": 1.0}, "outcome": "A trap lies on the path, out of which the atom has to climb about 0.8 eV in rev-vdW-DF2, more than the barrier from above. In rev-vdW-DF2 the opening holds the atom 2.0 eV more tightly than the perfect sheet does, so getting away costs more than passing.", "energies": {"binding_energy_eV": {"rev-vdW-DF2": 5.06, "r²SCAN+rVV10": 5.69, "RPBE": 4.48}, "top_over_the_free_atom_eV": {"rev-vdW-DF2": -4.33, "r²SCAN+rVV10": -4.95, "RPBE": -3.76}, "top_over_the_deepest_minimum_eV": {"rev-vdW-DF2": 0.73, "r²SCAN+rVV10": 0.75, "RPBE": 0.73}, "deepest_minimum_over_the_solid_metal_eV": {"rev-vdW-DF2": -1.46}, "top_over_the_solid_metal_eV": {"rev-vdW-DF2": -0.73}, "deepest_minimum_over_an_adatom_on_the_perfect_sheet_eV": {"rev-vdW-DF2": -2.0, "r²SCAN+rVV10": -2.45, "RPBE": -2.03}, "top_over_an_adatom_on_the_perfect_sheet_eV": {"rev-vdW-DF2": -1.27, "r²SCAN+rVV10": -1.7, "RPBE": -1.3}}, "landing_from_above": {"height_A": 1.37, "nearest_neighbours_A": {"S": [2.17, 2.17, 2.25], "Ta": [3.15, 3.15]}, "guest_hirshfeld_moment_muB": 0.0, "guest_bader_charge_e": 0.44, "sheet_bonds_opened": ["S–S from 2.13 to 3.40 Å"], "largest_move_of_a_sheet_atom_A": 1.3, "cell_moment_muB": {"rev-vdW-DF2": 0.0, "r²SCAN+rVV10": 0.48, "RPBE": 0.0}, "work_function_of_the_upper_face_eV": 5.95}, "deepest_minimum": {"height_A": -0.26, "nearest_neighbours_A": {"S": [2.3, 2.31, 2.32, 2.33, 2.5], "Ta": [3.02, 3.02]}, "guest_hirshfeld_moment_muB": 0.0, "guest_bader_charge_e": 0.53, "sheet_bonds_opened": ["S–S from 2.12 to 3.03 Å", "S–S from 2.13 to 3.30 Å"], "largest_move_of_a_sheet_atom_A": 1.28, "cell_moment_muB": {"rev-vdW-DF2": 0.0, "r²SCAN+rVV10": 1.2, "RPBE": 0.0}, "work_function_of_the_upper_face_eV": 6.05}, "top_of_the_path": {"height_A": 1.2, "nearest_neighbours_A": {"S": [2.19, 2.2, 2.23], "Ta": [3.03, 3.13]}, "guest_hirshfeld_moment_muB": 0.0, "guest_bader_charge_e": 0.43, "sheet_bonds_opened": ["S–S from 2.13 to 3.39 Å"], "largest_move_of_a_sheet_atom_A": 1.19, "cell_moment_muB": {"rev-vdW-DF2": 0.0, "r²SCAN+rVV10": 0.57, "RPBE": 0.0}, "work_function_of_the_upper_face_eV": 5.96, "energy_of_bending_the_sheet_alone_eV": 0.3}, "path": {"about": "From above to below, in rev-vdW-DF2, without the finer mesh. Energies count from the landing from above, and the images' include the smearing's entropy.", "steps": [{"minimum_eV": 0.0, "height_A": 1.37, "nearest_neighbours_A": {"S": [2.17, 2.17, 2.25], "Ta": [3.15, 3.15]}}, {"hop": "climbed", "top_eV": 0.01, "images_height_A": [1.37, 1.2, 0.71, 0.41, 0.21], "images_eV": [0.0, 0.01, -0.14, -0.27, -0.47], "images_cell_moment_muB": [0, 0, 0, 0, 0]}, {"minimum_eV": -0.47, "height_A": 0.21, "nearest_neighbours_A": {"S": [2.29, 2.29, 2.29, 2.29, 2.39], "Ta": [2.86, 2.86]}}, {"hop": "climbed", "top_eV": -0.23, "images_height_A": [0.21, -0.09, -0.08, -0.27, -0.64, -0.52, -0.44, -0.61, -0.26], "images_eV": [-0.47, -0.45, -0.22, -0.75, -0.62, -0.6, -0.62, -0.61, -0.75], "images_cell_moment_muB": [0, 0, 0, 0, 0, 0, 0, 0, 0], "its_dips_relaxed": [{"minimum_eV": -0.74, "height_A": -0.27, "nearest_neighbours_A": {"S": [2.31, 2.31, 2.33, 2.33, 2.48], "Ta": [3.02, 3.02]}}]}, {"minimum_eV": -0.74, "height_A": -0.26, "nearest_neighbours_A": {"S": [2.3, 2.31, 2.32, 2.33, 2.5], "Ta": [3.02, 3.02]}}, {"hop": "climbed", "top_eV": -0.23, "images_height_A": [-0.26, -0.13, -0.08, -0.12, -0.21], "images_eV": [-0.75, -0.6, -0.22, -0.44, -0.45], "images_cell_moment_muB": [0, 0, 0, 0, 0]}, {"minimum_eV": -0.47, "height_A": -0.21, "nearest_neighbours_A": {"S": [2.29, 2.29, 2.29, 2.29, 2.39], "Ta": [2.86, 2.86]}}, {"hop": "a copy of another by symmetry", "top_eV": 0.01, "images_height_A": [-0.21, -0.41, -0.71, -1.2, -1.37], "images_eV": [-0.47, -0.27, -0.14, 0.01, 0.0], "images_cell_moment_muB": [0, 0, 0, 0, 0]}, {"minimum_eV": 0.0, "height_A": -1.37, "nearest_neighbours_A": {"S": [2.17, 2.17, 2.25], "Ta": [3.15, 3.15]}}], "crosses_this_far_from_the_axis_A": 0.5}, "structures": {"about": "Cartesian positions in Å, from rev-vdW-DF2, of the guest and of 24 of the sheet's atoms about its way.", "cell": [[13.302, 0.0, 0.0], [-6.651, 11.52, 0.0], [0.0, 0.0, 17.0]], "empty": ["S 1.64 -0.95 1.35", "S 1.39 -0.86 -0.76", "Ta -1.85 3.03 -0.14", "S -0.05 1.65 0.78", "S 0.00 1.89 -1.33", "S -1.63 4.79 1.53", "S -1.68 4.91 -1.66", "Ta 1.71 -3.12 0.14", "Ta 3.54 0.04 0.10", "Ta 1.81 3.04 -0.10", "S 3.31 1.97 1.58", "S 3.36 1.88 -1.58", "S -4.95 -0.94 1.52", "S -5.04 -0.95 -1.57", "S -3.35 -3.88 1.56", "S -3.30 -3.82 -1.52", "Ta -3.27 -0.07 -0.10", "S -1.78 -1.04 1.64", "S -1.80 -1.02 -1.65", "S -3.28 1.90 1.48", "S -3.36 1.91 -1.67", "Ta -1.69 -2.81 0.10", "S -0.03 -3.86 1.66", "S 0.01 -3.79 -1.48"], "landing_from_above": ["Cu -0.41 0.24 1.41", "S 1.45 -0.84 0.77", "S 1.62 -0.94 -1.35", "Ta -1.51 2.89 0.11", "S 0.03 2.31 1.90", "S 0.02 1.94 -1.48", "S -1.71 4.89 1.58", "S -1.68 4.77 -1.50", "Ta 1.66 -3.12 -0.15", "Ta 3.53 0.12 -0.15", "Ta 1.58 2.93 0.00", "S 3.30 1.89 1.52", "S 3.31 2.00 -1.64", "S -5.09 -0.97 1.58", "S -4.97 -0.93 -1.50", "S -3.32 -3.89 1.59", "S -3.32 -3.87 -1.56", "Ta -3.26 -0.13 0.11", "S -1.98 -1.18 1.90", "S -1.67 -0.99 -1.48", "S -3.31 1.91 1.61", "S -3.24 1.87 -1.42", "Ta -1.74 -2.84 -0.01", "S 0.01 -3.80 1.52", "S -0.07 -3.86 -1.64"], "deepest_minimum": ["Cu 0.00 -0.43 -0.30", "S 1.58 -0.88 1.34", "S 1.75 -1.04 -1.68", "Ta -1.56 2.87 0.20", "S 0.00 2.23 1.92", "S 0.00 1.84 -1.36", "S -1.71 4.89 1.63", "S -1.65 4.74 -1.46", "Ta 1.69 -2.92 -0.12", "Ta 3.37 0.01 -0.06", "Ta 1.57 2.88 0.18", "S 3.32 1.87 1.60", "S 3.25 1.95 -1.50", "S -4.99 -0.98 1.52", "S -5.01 -0.99 -1.60", "S -3.28 -3.78 1.55", "S -3.36 -3.90 -1.64", "Ta -3.37 0.01 -0.06", "S -1.58 -0.88 1.34", "S -1.74 -1.04 -1.68", "S -3.33 1.88 1.60", "S -3.25 1.95 -1.49", "Ta -1.68 -2.92 -0.12", "S 0.00 -3.79 1.46", "S 0.00 -3.89 -1.65"], "top_of_the_path": ["Cu -0.47 0.17 1.24", "S 1.46 -0.85 0.76", "S 1.64 -0.94 -1.36", "Ta -1.52 2.88 0.07", "S 0.02 2.23 1.81", "S 0.03 1.99 -1.56", "S -1.70 4.86 1.56", "S -1.68 4.78 -1.52", "Ta 1.66 -3.13 -0.15", "Ta 3.54 0.12 -0.17", "Ta 1.59 2.92 -0.07", "S 3.29 1.89 1.49", "S 3.33 1.99 -1.67", "S -5.11 -0.97 1.60", "S -4.96 -0.93 -1.48", "S -3.34 -3.91 1.61", "S -3.30 -3.84 -1.53", "Ta -3.28 -0.12 0.15", "S -2.02 -1.19 1.97", "S -1.63 -0.93 -1.38", "S -3.31 1.93 1.61", "S -3.25 1.86 -1.43", "Ta -1.74 -2.82 0.07", "S 0.03 -3.81 1.55", "S -0.09 -3.85 -1.61"]}, "run_times": ["relaxation with rev-vdW-DF2 in our DFT code (3 atoms): 9 s on 8 vCPUs (AMD EPYC).", "starting structures, relaxed by the learned potential PET-MAD-S 1.6 (47 atoms): 48 s on 4 vCPUs (AMD EPYC).", "rev-vdW-DF2 relaxations in our DFT code, with searches for lower electronic states, 31 runs (47 to 48 atoms): 83 to 239 s each on 16 vCPUs (AMD EPYC, Intel Xeon).", "a search for resting places and paths, by the learned potential PET-MAD-S 1.6 (48 atoms): 373 s on 8 vCPUs (Intel Xeon).", "rev-vdW-DF2 climbing elastic band in our DFT code, with a search for lower electronic states at its top, 6 runs (48 atoms): 222 to 500 s each on 16 vCPUs (AMD EPYC).", "single points in our DFT code, with searches for lower electronic states, by rev-vdW-DF2, r²SCAN+rVV10, RPBE, 6 runs (1 to 48 atoms): 32 to 4,292 s each on 16 vCPUs (AMD EPYC, Intel Xeon).", "single points in our DFT code, with searches for lower electronic states, by rev-vdW-DF2 (47 atoms): 113 s on 16 vCPUs (AMD EPYC).", "rev-vdW-DF2 relaxation of the solid metal in our DFT code (1 atoms): 7 s on 8 vCPUs (AMD EPYC)."]}